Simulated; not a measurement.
{"formula": "Ir3Sn4", "space_group": "R-3m", "property": "electric field gradients and quadrupole couplings", "method": {"name": "r²SCAN", "program": "dft", "known_error": "These runs use's own PAW data, which differ from the ground state's."}, "notes": ["The gradients are for atoms at rest. Vzz is the tensor's principal value of largest size. A coupling is the size of eQVzz/h, for the isotope's tabulated quadrupole moment Q (Stone, IAEA, INDC(NDS)-0833, 2021). A site's number counts its element's sites in the structure's order.", "Spin–orbit coupling is left out, which can move the gradients at and beside Ir and Sn. In our tests it moved some heavy elements' by next to nothing, and Bi's in Bi₂Se₃ by over half."], "caution": "Some of these results are doubtful; see the notes after them.", "values": {"sites": {"Ir1": {"Vzz_1e21_V_per_m2": -26.7, "asymmetry": 0.0, "Vzz_axis": "along c (towards a neighbouring Ir)", "isotope": "191Ir", "quadrupole_coupling_size_MHz": 526, "highest_NQR_line_MHz": 263}, "Ir2": {"Vzz_1e21_V_per_m2": -23.8, "asymmetry": 0.0, "Vzz_axis": "along c (along its bonds to Ir and Sn)", "isotope": "191Ir", "quadrupole_coupling_size_MHz": 471, "highest_NQR_line_MHz": 235}, "Sn1": {"Vzz_1e21_V_per_m2": 3.22, "asymmetry": 0.0}, "Sn2": {"Vzz_1e21_V_per_m2": 9.55, "asymmetry": 0.0}}}, "structure": {"cell": {"a": 4.168, "c": 28.382}, "sites": [["Ir", "3a", 0, 0, 0], ["Ir", "6c", 0, 0, 0.097], ["Sn", "6c", 0, 0, 0.1985], ["Sn", "6c", 0, 0, 0.3788]], "relaxed_in": "r²SCAN", "starting_structure": "a calculated one from the Alexandria database"}, "ground_state": {"method": "r²SCAN", "program": "dft", "energy_above_hull_meV_per_atom": 30, "magnetic_order": "none"}, "notes_on_the_results": {"notes": ["By Löwdin's projections in the DFT code, Ir1's d orbitals hold 8.20 electrons, and dxy + dx²−y² − (dxz + dyz)/2 − dz² is +0.16, with z along the axis of Vzz; Ir2's d orbitals hold 8.22 electrons, and dxy + dx²−y² − (dxz + dyz)/2 − dz² is +0.09, with z along the axis of Vzz. These counts move charge from anions to cations, so they compare only between sites with like neighbours, and to about 0.03 electron. A positive imbalance makes Vzz more positive, but uneven p orbitals, which aren't counted, often outweigh it.", "The gradient at Ir1 and Ir2 is less sure than the known error says.", "At Sn1 and Sn2, a coarser mesh of k-points may change the gradient by up to a quarter, or by 0.04 × 10²¹ V/m² where it is small."]}, "run_times": {"this_property": ["r²SCAN single point with electric field gradients (7 atoms, 3,267 k-points): 36 s on 4 vCPUs (Intel Xeon).", "r²SCAN single point with electric field gradients on a coarser k-mesh as a check (7 atoms, 1,350 k-points): 49 s on 4 vCPUs (Intel Xeon).", "r²SCAN single point (7 atoms, 722 k-points): 21 s on 4 vCPUs (AMD EPYC).", "Together these used 7.1 vCPU-minutes."]}}